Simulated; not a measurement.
{"formula": "LiCoO2", "space_group": "R-3m", "property": "the gap and the moments in a hybrid functional", "method": {"name": "a hybrid functional, starting from the crystal as relaxed in r²SCAN+U (U = 2.3 eV on Co)", "program": "dft", "settings": {"hybrid": "r2SCANh"}, "run_in": "r²SCANh", "as_run": ["The DFT code calculated the crystal as relaxed in r²SCAN+U, with no atom moved, in r²SCANh, which has 10% exact exchange at every range, with the rest of exchange and correlation from r²SCAN."], "in_general": "Bands and any moments are made self-consistent in the hybrid from the ground state's magnetic order, with atoms held and without spin–orbit coupling. The less a crystal screens, the more exact exchange it needs. In our tests against 125 nonmagnetic solids' measured gaps, HSE06 was mostly nearer where PBE0 gave under 5 eV, which averaged 0.5 too wide. PBE0 was nearer above. Beyond 6.5 eV both fell short. The DFT code gives the levels and the moments, and our own scripts find the band edges among them.", "caveats": ["If this gap lies between the filled and the empty d levels of Co, a hybrid may overstate it, since in pyrite HSE06 sets such levels over 1 eV farther apart than GW does (Zhang and Jiang, 2021, Front. Chem. 9, 747972)."]}, "structure": {"cell": {"a": 2.807, "c": 14.002}, "sites": [["Li", "3a", 0, 0, 0], ["Co", "3b", 0, 0, 0.5], ["O", "6c", 0, 0, 0.2398]], "relaxed_in": "r²SCAN+U (U = 2.3 eV on Co)", "starting_structure": "a measured one from the Crystallography Open Database"}, "values": {"band_gap_by_r²SCANh_in_eV": 3.4}, "notes_on_the_results": {"notes": ["The DFT code calculated the crystal as relaxed in r²SCAN+U, with no atom moved, in r²SCANh, which has 10% exact exchange at every range, with the rest of exchange and correlation from r²SCAN.", "Band gap (r²SCANh): 3.40 eV, indirect, from a point near k = (0.16, 0.01, 1.37) to a point near k = (0.27, 0, 1.14). At their nearest, the two edges' k-points lie 0.27 Å⁻¹ apart. The least direct gap is 3.46 eV, at a point near k = (0.23, 0, 1.17). If this gap lies between the filled and the empty d levels of Co, a hybrid may overstate it, since in pyrite HSE06 sets such levels over 1 eV farther apart than GW does (Zhang and Jiang, 2021, Front. Chem. 9, 747972). r²SCAN+U's own gap is 2.86 eV, and its least direct gap is 2.95 eV. Here k is in the reciprocal axes of the conventional cell."]}, "run_times": {"this_calculation": ["r²SCANh single point with band energies (4 atoms, 256 k-points, bands at 5 k-points): 11 s on 16 vCPUs (Intel Xeon)."]}}